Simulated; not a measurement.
{"material": "amorphous SiO₂/largely crystalline HfO₂ with an oxide layer of 50% Nb and 50% Tm", "family": "dipole layers between amorphous silica and largely crystalline hafnia", "design": {"dopant": "Tm", "codopant": "Nb", "share": 50}, "added_cations_1e14_per_cm2": {"Nb": 3.63, "Tm": 3.63}, "method": "Learned potentials made this structure. NEP89 quenched the two films, and PET-MAD relaxed them, and then, with every mass set to 25 u, melted the middle of the stack at 5000 K, held it at 3200 K for 4.5 ps, cooled it to 1400 K in 9 ps and then to 100 K, and relaxed it. r²SCAN in our DFT code at 500 eV (PAW, Γ point, dipole correction) then relaxed it for up to 12 steps, towards 0.12 eV/Å. Atoms tagged 0 stayed where the potentials put them, and those tagged 2 moved as one body. The undoped stacks' and crystalline oxides' values were calculated beforehand in our DFT code, with the same PAW files. A threshold shift is the vacuum step of a blank, which is the same stack with a layer of HfO₂, less this stack's. The learned potential is poor for open 4f shells, so it melted Lu in place of Tm, and only the DFT relaxation tells the two apart. There Tm is trivalent, with its 4f electrons held in the core, so their levels are left out of the gap.", "check_against_measurements": "This method missed its check: for six elements, differences between mean shifts were 0.32 V off, where 0.25 was allowed and predicting no change gives 0.44. That supports a large change's direction, and not its size. The other quantities are unchecked. No measured shift was compared for Nb. No measured shift was compared for Tm.", "limits": "There is no silicon channel, gate metal or fixed charge, and the layer was put at the interface by hand. The potentials have no explicit long-range electrostatics. PET-MAD's energies favour large dipoles more than r²SCAN's do, so it probably exaggerates differences between layers. The slab's free faces can set its gap. The melt's height is fixed by an assumed volume for each oxide, which the added thickness mostly repeats.", "note": "This is one small glass. Its step scatters from glass to glass by 0.6 to 1.2 V, depending on the layer, so only the mean of many is a prediction. A state's shares are as our DFT code divides it among the atoms, and another division would give other shares.", "caution": "Some of these results are doubtful; see the notes after them.", "zero_of_the_shifts": "The blank only adds HfO₂ to HfO₂, which should shift nothing, yet its vacuum step lies 0.26 ± 0.05 V from that of the stack with no layer, for an unknown cause. So the zero of these shifts is unsure by about that much, and those from the blank were mostly more negative than the measured ones. This layer's mean shift is negative from the blank and positive from the stack with no layer, so the calculation doesn't show which way it moves a threshold.", "threshold_shift_of_all_cells_V": {"mean": -0.153, "standard_error": 0.073, "cells": 128, "mean_from_the_stack_with_no_layer": 0.112}, "r2SCAN": {"vacuum_step_hafnia_less_silica_eV": -1.974, "slab_gap_eV": 3.146, "highest_filled_state_shares": {"O": 0.95, "Si": 0.01, "Hf": 0.01, "Tm": 0.01, "Nb": 0.02}, "lowest_empty_state_shares": {"O": 0.32, "Si": 0.0, "Hf": 0.09, "Tm": 0.01, "Nb": 0.58}, "threshold_shift_V": 0.623, "largest_force_left_eV_per_angstrom": 0.113, "dopants": {"Nb": {"effective_coordination_number": 4.46, "oxygen_bond_angstrom": 1.909, "share_of_its_oxygens_on_Si": 0.11, "share_of_its_oxygens_on_Hf": 0.63}, "Tm": {"effective_coordination_number": 5.9, "oxygen_bond_angstrom": 2.25, "share_of_its_oxygens_on_Si": 0.39, "share_of_its_oxygens_on_Hf": 0.5}}, "Si_O_Si_bridges": 45, "oxygens_on_one_Si": 6, "O_O_bonds": 0}, "structure_from_the_learned_potentials": {"cell_angstrom": [10.5, 10.5, 29.0], "elements": "O O O O Si O O Si O Si O Si O O O O O Si Si O O Si Si Si O Si O O O Si O O O Si Si O O O Si O Si O O Si O Si O O Si O O O O O Si O O O O O O Si O Si Si O O O Si O O Si O O Hf O O O O O Hf O Hf Hf O O O Hf Hf O Hf Hf O O Hf Hf O O O O O O O O O Hf O O Hf Hf O O O O O O O Hf O O O Hf Hf Hf O Hf Hf O O O Hf O O O Hf O O O Hf O Hf O Hf O O O O O O Tm O Tm O Nb Nb O Nb O Tm Tm Nb O O O O O O O", "tags": "111010101100111010101010011111110101000001110000000000011001110011110001112212122212112122222111111122121221212212112121112111222212211221112122111111111111111111111111", "positions_angstrom": [[2.573, 5.66, 11.499], [7.558, 8.169, 9.686], [9.78, 2.38, 12.131], [5.884, 2.443, 5.522], [3.011, 1.24, 11.517], [0.564, 1.267, 5.437], [6.446, 4.731, 13.599], [8.22, 1.629, 8.322], [8.836, 6.05, 9.37], [6.474, 5.334, 12.095], [4.979, 0.571, 7.288], [3.121, 4.092, 7.705], [5.692, 0.904, 9.891], [0.496, 9.322, 9.989], [1.282, 7.961, 12.087], [8.508, 2.124, 5.282], [8.549, 8.848, 11.9], [9.2, 8.319, 5.899], [1.443, 8.384, 9.03], [8.0, 7.351, 5.293], [7.118, 1.193, 12.312], [5.835, 0.018, 8.541], [7.167, 8.32, 11.248], [1.862, 1.843, 8.799], [3.276, 1.653, 5.653], [4.262, 8.013, 8.971], [8.487, 1.881, 9.876], [3.396, 4.821, 9.141], [10.303, 5.889, 11.634], [1.234, 6.57, 11.265], [10.02, 3.929, 10.017], [1.245, 6.888, 9.652], [7.012, 6.582, 7.57], [9.239, 5.174, 10.642], [3.934, 6.487, 6.192], [2.961, 8.886, 9.313], [9.583, 1.3, 7.519], [5.411, 6.386, 5.498], [4.66, 1.943, 6.472], [0.157, 7.94, 5.25], [6.974, 6.236, 5.969], [2.346, 10.274, 11.561], [3.034, 1.814, 9.964], [9.879, 2.406, 10.53], [1.915, 0.639, 7.708], [9.534, 1.0, 5.915], [1.792, 3.168, 7.837], [2.84, 7.321, 5.333], [8.152, 7.243, 8.531], [7.395, 0.229, 8.134], [2.162, 9.77, 5.447], [4.149, 7.168, 7.634], [7.429, 4.682, 5.651], [3.195, 5.057, 6.417], [1.643, 8.293, 5.83], [2.324, 2.088, 12.695], [4.496, 6.982, 10.184], [9.048, 9.944, 5.648], [7.467, 2.858, 7.564], [6.706, 6.915, 11.927], [7.906, 4.646, 11.516], [5.92, 0.55, 11.473], [4.41, 3.12, 7.561], [1.981, 0.748, 6.062], [3.879, 5.517, 10.518], [0.594, 1.65, 9.8], [5.467, 8.991, 8.701], [5.142, 4.815, 11.291], [7.337, 3.072, 5.956], [9.196, 7.953, 7.502], [1.437, 8.235, 7.427], [0.952, 9.476, 11.59], [1.143, 6.108, 14.893], [1.478, 8.281, 17.146], [2.265, 0.684, 23.322], [0.513, 7.083, 23.746], [7.235, 3.387, 15.68], [2.269, 9.931, 21.738], [7.388, 2.822, 20.192], [5.766, 9.938, 21.734], [9.264, 0.686, 23.32], [5.766, 7.411, 21.935], [9.184, 2.28, 19.385], [5.765, 0.688, 23.319], [9.111, 7.822, 18.107], [5.361, 4.84, 17.804], [5.765, 2.161, 21.929], [5.714, 4.963, 15.766], [7.517, 8.525, 22.218], [7.516, 4.643, 23.691], [5.765, 5.938, 23.323], [0.517, 3.271, 22.22], [4.017, 4.642, 23.695], [0.408, 3.055, 20.197], [4.234, 2.779, 18.03], [9.177, 3.952, 16.416], [9.369, 4.452, 18.714], [3.889, 7.114, 19.723], [8.656, 0.92, 14.504], [7.928, 0.448, 19.426], [0.516, 4.641, 23.691], [9.266, 7.406, 21.925], [0.488, 8.536, 20.124], [7.519, 7.085, 23.745], [7.886, 8.259, 20.206], [7.516, 3.275, 22.217], [2.266, 7.404, 21.932], [0.053, 0.65, 19.386], [4.014, 8.523, 22.222], [8.982, 6.278, 19.849], [7.516, 9.893, 23.693], [0.514, 9.89, 23.689], [4.307, 3.738, 19.953], [2.266, 2.154, 21.93], [0.63, 6.133, 19.64], [4.525, 3.252, 16.058], [4.014, 7.084, 23.75], [5.193, 5.53, 19.689], [9.267, 2.157, 21.93], [0.644, 4.099, 16.846], [2.432, 5.648, 17.797], [1.076, 4.373, 18.742], [4.015, 3.274, 22.22], [2.025, 7.515, 18.937], [2.09, 3.321, 14.892], [2.134, 0.898, 19.786], [2.265, 5.934, 23.323], [5.765, 4.689, 21.736], [4.015, 1.834, 23.746], [4.017, 9.892, 23.695], [5.728, 9.164, 15.375], [7.515, 1.835, 23.744], [9.263, 9.934, 21.735], [6.949, 9.123, 13.847], [6.138, 1.183, 20.02], [9.267, 4.684, 21.734], [0.516, 1.832, 23.749], [9.294, 8.534, 14.996], [9.307, 9.466, 19.499], [4.14, 1.126, 19.922], [9.265, 5.937, 23.317], [7.231, 9.507, 16.665], [0.517, 8.52, 22.217], [2.268, 4.683, 21.739], [5.99, 9.411, 11.428], [4.519, 1.067, 12.157], [2.511, 9.759, 18.754], [5.961, 1.747, 18.122], [7.155, 5.77, 19.744], [3.605, 1.759, 14.832], [8.611, 5.888, 16.25], [0.56, 1.922, 13.888], [1.672, 0.389, 15.22], [2.441, 9.867, 16.628], [2.204, 5.063, 15.719], [3.484, 0.996, 16.978], [8.711, 9.745, 13.605], [2.27, 2.593, 18.624], [7.954, 2.9, 13.38], [7.192, 1.298, 16.394], [8.285, 7.695, 16.372], [9.677, 3.421, 14.591], [0.005, 10.231, 12.707], [3.774, 8.934, 15.763], [3.982, 5.678, 15.216], [8.959, 2.156, 17.412], [6.438, 7.152, 15.913], [5.536, 0.633, 15.151]]}, "structure_after_r2SCAN": {"cell_angstrom": [10.5, 10.5, 29.0], "elements": "O O O O Si O O Si O Si O Si O O O O O Si Si O O Si Si Si O Si O O O Si O O O Si Si O O O Si O Si O O Si O Si O O Si O O O O O Si O O O O O O Si O Si Si O O O Si O O Si O O Hf O O O O O Hf O Hf Hf O O O Hf Hf O Hf Hf O O Hf Hf O O O O O O O O O Hf O O Hf Hf O O O O O O O Hf O O O Hf Hf Hf O Hf Hf O O O Hf O O O Hf O O O Hf O Hf O Hf O O O O O O Tm O Tm O Nb Nb O Nb O Tm Tm Nb O O O O O O O", "tags": "111010101100111010101010011111110101000001110000000000011001110011110001112212122212112122222111111122121221212212112121112111222212211221112122111111111111111111111111", "positions_angstrom": [[2.629, 5.635, 11.503], [7.59, 8.19, 9.678], [9.825, 2.395, 12.068], [5.884, 2.443, 5.522], [3.075, 1.232, 11.434], [0.564, 1.267, 5.437], [6.548, 4.779, 13.488], [8.22, 1.629, 8.322], [8.888, 6.063, 9.331], [6.55, 5.37, 11.985], [4.979, 0.571, 7.288], [3.121, 4.092, 7.705], [5.69, 0.912, 9.886], [0.542, 9.318, 9.976], [1.364, 7.959, 12.065], [8.508, 2.124, 5.282], [8.668, 8.885, 11.847], [9.2, 8.319, 5.899], [1.479, 8.375, 9.02], [8.0, 7.351, 5.293], [7.129, 1.32, 12.258], [5.835, 0.018, 8.541], [7.259, 8.37, 11.245], [1.862, 1.843, 8.799], [3.276, 1.653, 5.653], [4.278, 8.015, 8.964], [8.502, 1.894, 9.866], [3.41, 4.821, 9.134], [10.359, 5.875, 11.6], [1.301, 6.556, 11.266], [10.076, 3.925, 9.942], [1.313, 6.879, 9.652], [7.012, 6.582, 7.57], [9.316, 5.178, 10.578], [3.934, 6.487, 6.192], [2.989, 8.902, 9.284], [9.583, 1.3, 7.519], [5.411, 6.386, 5.498], [4.66, 1.943, 6.472], [0.157, 7.94, 5.25], [6.974, 6.236, 5.969], [2.464, 10.248, 11.513], [3.086, 1.799, 9.893], [9.908, 2.412, 10.48], [1.915, 0.639, 7.708], [9.534, 1.0, 5.915], [1.792, 3.168, 7.837], [2.84, 7.321, 5.333], [8.152, 7.243, 8.531], [7.395, 0.229, 8.134], [2.162, 9.77, 5.447], [4.149, 7.168, 7.634], [7.429, 4.682, 5.651], [3.195, 5.057, 6.417], [1.643, 8.293, 5.83], [2.378, 2.146, 12.534], [4.504, 6.998, 10.182], [9.048, 9.944, 5.648], [7.467, 2.858, 7.564], [6.782, 6.952, 11.882], [7.967, 4.66, 11.421], [5.97, 0.593, 11.462], [4.41, 3.12, 7.561], [1.981, 0.748, 6.062], [3.915, 5.52, 10.496], [0.619, 1.616, 9.804], [5.494, 8.994, 8.715], [5.216, 4.828, 11.216], [7.337, 3.072, 5.956], [9.196, 7.953, 7.502], [1.437, 8.235, 7.427], [1.06, 9.468, 11.545], [1.358, 6.174, 14.507], [1.534, 8.461, 16.954], [2.458, 0.877, 23.034], [0.706, 7.276, 23.458], [7.405, 3.41, 15.508], [2.462, 10.124, 21.449], [7.582, 3.008, 19.914], [5.959, 10.131, 21.446], [9.458, 0.878, 23.032], [5.959, 7.604, 21.647], [9.392, 2.441, 19.152], [5.958, 0.881, 23.03], [9.311, 7.833, 17.886], [5.502, 4.916, 17.576], [5.958, 2.354, 21.64], [5.896, 5.064, 15.544], [7.71, 8.718, 21.93], [7.709, 4.836, 23.403], [5.958, 6.13, 23.034], [0.71, 3.464, 21.932], [4.21, 4.835, 23.406], [0.625, 3.22, 19.926], [4.418, 2.925, 17.748], [9.321, 4.063, 16.214], [9.562, 4.585, 18.46], [4.077, 7.255, 19.459], [8.816, 0.948, 14.394], [8.107, 0.618, 19.148], [0.709, 4.834, 23.403], [9.459, 7.599, 21.637], [0.631, 8.682, 19.848], [7.712, 7.278, 23.456], [8.068, 8.468, 19.929], [7.71, 3.468, 21.929], [2.459, 7.596, 21.643], [0.248, 0.798, 19.138], [4.208, 8.716, 21.933], [9.184, 6.441, 19.573], [7.709, 10.086, 23.404], [0.707, 10.083, 23.4], [4.497, 3.876, 19.721], [2.459, 2.347, 21.642], [0.829, 6.265, 19.412], [4.708, 3.353, 15.785], [4.207, 7.276, 23.462], [5.384, 5.675, 19.416], [9.46, 2.35, 21.642], [0.797, 4.306, 16.57], [2.594, 5.839, 17.511], [1.274, 4.538, 18.45], [4.208, 3.467, 21.931], [2.189, 7.658, 18.692], [2.265, 3.391, 14.702], [2.335, 1.079, 19.52], [2.458, 6.127, 23.035], [5.958, 4.882, 21.448], [4.208, 2.027, 23.458], [4.21, 10.085, 23.407], [5.863, 9.217, 15.313], [7.708, 2.028, 23.455], [9.456, 10.127, 21.446], [7.162, 9.077, 13.846], [6.324, 1.362, 19.754], [9.46, 4.876, 21.445], [0.709, 2.025, 23.461], [9.546, 8.571, 14.934], [9.485, 9.625, 19.175], [4.322, 1.256, 19.672], [9.458, 6.13, 23.029], [7.403, 9.545, 16.609], [0.71, 8.713, 21.929], [2.461, 4.876, 21.45], [6.089, 9.461, 11.466], [4.557, 1.079, 12.16], [2.689, 9.897, 18.532], [6.13, 1.896, 17.873], [7.345, 5.959, 19.436], [3.796, 1.827, 14.588], [8.63, 5.934, 15.993], [0.676, 2.005, 13.776], [1.816, 0.49, 15.022], [2.568, 9.994, 16.434], [2.39, 5.17, 15.427], [3.632, 1.127, 16.75], [8.91, 9.749, 13.561], [2.459, 2.774, 18.347], [8.045, 2.971, 13.286], [7.426, 1.329, 16.251], [8.402, 7.752, 16.207], [9.816, 3.528, 14.413], [0.138, 10.259, 12.646], [3.907, 9.008, 15.642], [4.179, 5.78, 14.965], [9.206, 2.25, 17.188], [6.519, 7.226, 15.856], [5.739, 0.667, 15.035]]}, "notes_on_the_results": {"known_limit": "Where our DFT code holds a lanthanide's 4f shell in the core, it uses pslibrary's PAW files with an added f projector. That projector was set by agreement with VASP, so a repeat in VASP isn't wholly independent. "}, "run_times": ["melt and quench of 2 cells with the learned potential PET-MAD, 64 runs (168 atoms): 2,195 to 6,364 s each on 4 vCPUs (AMD EPYC, Intel Xeon).", "r²SCAN relaxation in our DFT code, 128 runs (168 atoms): 156 to 834 s each on 16 vCPUs (AMD EPYC, Intel Xeon).", "HSE06 single point in our DFT code, 4 runs (168 atoms): 662 to 961 s each on 16 vCPUs (AMD EPYC)."]}